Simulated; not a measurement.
{"series": "Guests put into the same voids of amorphous Cu₅₀Zr₅₀, in which only the guest changes", "guest": "Sn", "host": "amorphous Cu₅₀Zr₅₀", "what": "One extra Sn atom, put in turn into each cell's roomiest void and the roomiest that lies 4.5 Å or more from that, and the lowest way that was found out of the place in which it comes to rest. That can be the site of a host atom, which it has pushed away. These are single hops, often uphill or with neighbours moving too, and not a path across the film.", "method": "Plane-wave PAW DFT in our DFT code, in neutral cells at the host's own lattice, with a Gaussian smearing of 0.1 eV and no vibrational terms. r²SCAN relaxed the atoms to about 0.025 eV/Å, and ran climbing-image elastic bands to 0.06, at the one k-point (¼, ¼, ¼) and without the program's default test that a top has only one unstable direction. Its energies are single points with a search for lower electronic states, on a shifted 2×2×2 mesh, with a smooth cutoff centred on 510 eV, and are extrapolated to no smearing. PBEsol and RPBE have the same structures, scaled to the host's volume in that functional, with no relaxation or search of their own, so a very low barrier can come out negative. They start from r²SCAN's state, or for a foreign guest from V to Ni afresh, with a moment on it.", "search": "The learned potential PET-MAD-S 1.6 let the guest fall, up to six times, to any lower state that it found within 2 Å or behind a barrier under 0.3 eV. It then pulled it in up to 16 directions until it rested in a well 2 Å or more away, and relaxed up to six of those paths. r²SCAN ran up to four of the lowest. From r²SCAN's start, another learned potential then made bands to up to 32 points around the guest, and r²SCAN ran up to three of the lowest. Where r²SCAN met a lower start, both searches proposed again from there, for up to six rounds in all. r²SCAN's lowest band from the last start that moves the guest 1.8 Å or more is given, with any that ends in a well preferred.", "definitions": "The solution energy is the cell's with the guest, less the host's and that of an atom of the guest's element. Where the host relaxed to a lower state once the guest was taken out, that state is the reference (host_settled_by_eV). The barrier is the path's top over its start, and the top over the element is the sum of those two. Any settling of the glass along the path counts in its top and end. An element's reference is its crystal, relaxed in each functional: white (β) Sn. A rate is (kT/h) exp(−barrier/kT), with that prefactor assumed, for a guest that is already at the start. It ignores the hop back, and so is no rate of diffusion. Neighbours lie within 0.45 Å of the sum of the two covalent radii. Charges and volumes are Bader's, and are null where the program warned of unstable basins at or beside the guest, and for Be, whose charges proved erratic. Moments are Hirshfeld's, and in a host that is otherwise no magnet a small one on the cell alone may be an artefact. atoms_near lists those within 3.6 Å of the guest, by their x, y and z from it in Å. band is at the one k-point, and gives each image's distance of the guest from its start in Å, and its energy in eV. Of the other bands, an unfinished one was usually stopped as too high, so its top is no saddle, and one to no well ends under 0.05 eV below its top. band's_warnings are the program's own codes. estimated_change_at_a_relaxed_volume_eV comes from the pressures and the bulk modulus, and isn't included in any value.", "lab_check": "This missed its check. In 16 scored cases in glasses of metals alone, the main method's mean barrier was on average 48% from the measured activation energy of diffusion (Hahn et al., 1987; Dörner and Mehrer, 1991; Sharma et al., 1994; Faupel et al., 2003; Rigoni et al., 2024), and too low in all, where our mark was 20%. So these single hops' barriers and rates shouldn't be taken for those of long-range diffusion. Changes between guests in one glass were off by a mean of 0.18 eV, or 65% of their measured size, and 8 of the 8 over 0.3 eV had the right sign. Ag's mean barrier in CuZr was 32% over a doubtful measurement that we had set aside beforehand. No solution energy was checked.", "known_errors": "Sites differ, so in nitrides and carbides a case's mean solution energy has a standard error of about 0.24 eV (34% of its typical size), and its mean barrier one of 0.23 eV (18%). In other hosts those are 0.16 eV (26%) and 0.18 eV (16%). A missed path leaves a barrier too high, and a missed site leaves a solution energy too high and usually its barrier too low. A settling of the glass that no run exposed counts as binding, and leaves a solution energy too low. The later rounds of the search lowered the first round's top by over 0.1 eV in 161 of 791 voids. In 5% of hops the motion across the top is chiefly the host's, so the barrier of the guest's own step may differ. In 15 cases, a search twice as hard from another seed moved 90 solution energies by a mean of 0.24 eV (31% of their mean size): 22 down and 14 up by over 0.1 eV, and at worst by 2.0. It moved 88 barriers by a mean of 0.29 eV (22% of their mean size): 22 down and 24 up by over 0.1 eV, and at worst by 2.5. It moved those 15 cases' mean barriers by a mean of 0.16 eV (12% of their mean size). Going from the one k-point to the mesh moved 1309 barriers of voids and vacancies by a mean of 0.05 eV (5% of their mean size), and a 3×3×3 mesh then moved 16 voids' barriers by a mean of 0.02 eV (1% of their mean size). VASP's r²SCAN, on the same structures, differed from 23 barriers by a mean of 0.005 eV (0.5% of their mean size). The test of a top's order left 13 voids' barriers unchanged, 12 of them in metallic glasses. Three more, in trial cells of nitrides, gave no comparison, as the repeat found a lower start. No larger cell was tried.", "the_host": {"cells": "3 periodic cells with no surface, chosen from four or five for a low energy and no strong Bragg peak, though so small a cell can be partly ordered or demixed. Learned potentials quenched them from the melt (NEP89, under 1 GPa, at about 1 and 6 K/ps). The learned PET-MAD-S 1.6 annealed each briefly and kept whichever of 530 or more local disturbances, swaps of unlike atoms among them, lowered it, and r²SCAN relaxed it to about zero stress. Such a glass can still settle further, and a deposited film can be more porous, less pure or crystalline.", "atoms_in_a_cell": {"Cu": 50, "Zr": 50}, "in_r²SCAN_without_spin": {"density_g_cm3": 7.39, "one_cell's_rough_bulk_modulus_GPa": 120, "states_at_the_Fermi_level_per_eV_and_atom": 0.82}}, "over_the_voids": {"solution_energy_eV": {"count": 6, "mean": {"r²SCAN": -0.56, "PBEsol": -0.47, "RPBE": -0.39}, "r²SCAN's_range": [-0.92, -0.3], "r²SCAN's_standard_error": 0.11, "methods'_agreement_beyond_0.05_eV": {"on_each_member's_sign": {"agree": 6, "disagree": 0}, "on_each_pair's_order": {"agree": 11, "disagree": 1, "too_close_to_tell": 3}}}, "barrier_eV": {"count": 6, "mean": {"r²SCAN": 1.14, "PBEsol": 1.12, "RPBE": 1.04}, "r²SCAN's_range": [0.57, 2.11], "r²SCAN's_standard_error": 0.26, "methods'_agreement_beyond_0.05_eV": {"on_each_member's_sign": {"agree": 6, "disagree": 0}, "on_each_pair's_order": {"agree": 9, "disagree": 2, "too_close_to_tell": 4}}}, "top_over_the_element_eV": {"count": 6, "mean": {"r²SCAN": 0.58, "PBEsol": 0.65, "RPBE": 0.65}, "r²SCAN's_range": [0.01, 1.19], "r²SCAN's_standard_error": 0.19, "methods'_agreement_beyond_0.05_eV": {"on_each_member's_sign": {"agree": 5, "disagree": 0, "too_close_to_tell": 1}, "on_each_pair's_order": {"agree": 12, "disagree": 0, "too_close_to_tell": 3}}}}, "voids": [{"cell": 1, "solution_energy_eV": {"r²SCAN": -0.38, "PBEsol": -0.25, "RPBE": -0.19}, "barrier_eV": {"r²SCAN": 0.82, "PBEsol": 0.64, "RPBE": 0.66}, "top_over_the_element_eV": {"r²SCAN": 0.44, "PBEsol": 0.38, "RPBE": 0.48}, "end_over_start_eV": {"r²SCAN": -0.46, "PBEsol": -0.46, "RPBE": -0.47}, "log10_of_the_hop's_rate_per_s": {"100 °C": {"r²SCAN": 1.8, "PBEsol": 4.3, "RPBE": 4.0, "spread": 2.5}, "400 °C": {"r²SCAN": 7.0, "PBEsol": 8.4, "RPBE": 8.2, "spread": 1.4}}, "in_r²SCAN": {"start's_distance_from_the_void_Å": 0.7, "at_the_start": {"neighbours": {"Cu": {"count": 1, "shortest_Å": 2.97, "mean_Å": 2.97}, "Zr": {"count": 9, "shortest_Å": 2.83, "mean_Å": 3.02}}, "charge_e": -1.62, "volume_Å³": 28.4, "moment_μB": 0.0, "cell's_moment_μB": 1.3, "atoms_near": "Zr 0.27 -0.04 2.82; Zr -1.65 1.40 -1.87; Zr 2.61 -1.13 0.66; Zr -2.62 -1.36 -0.18; Cu -0.41 2.91 0.43; Zr 0.45 -2.43 -1.64; Zr 1.97 1.98 1.14; Zr 1.96 0.35 -2.27; Zr -2.46 1.42 1.53; Cu -1.13 -0.89 -3.01; Zr -0.36 -2.91 1.64; Cu 1.28 2.92 -1.46"}, "host_atoms_displaced_over_1_Å_at_the_start": {"Cu": 1, "Zr": 1}, "rise_in_the_cell's_pressure_on_insertion_GPa": 1.85, "estimated_change_at_a_relaxed_volume_eV": {"solution_energy": -0.16, "barrier": 0.02}, "at_the_top": {"neighbours": {"Cu": {"count": 2, "shortest_Å": 2.69, "mean_Å": 2.78}, "Zr": {"count": 9, "shortest_Å": 2.75, "mean_Å": 3.17}}, "charge_e": -1.2, "volume_Å³": 28.3, "moment_μB": 0.0, "cell's_moment_μB": 0.9, "atoms_near": "Cu 0.93 0.75 -2.41; Zr -1.63 -0.74 2.09; Cu -1.52 0.78 -2.30; Zr 1.36 2.52 -0.34; Zr 2.37 -1.24 -1.16; Zr -0.95 -1.88 -2.26; Zr -2.65 1.87 0.23; Zr 0.20 -3.27 -0.01; Zr 1.40 -2.05 2.19; Zr 2.01 0.93 2.68; Zr -0.55 2.60 2.34"}, "moving_most_across_the_top": "Cu, 4.5 Å from the guest", "at_the_end": {"neighbours": {"Cu": {"count": 3, "shortest_Å": 2.56, "mean_Å": 2.75}, "Zr": {"count": 8, "shortest_Å": 2.84, "mean_Å": 3.09}}, "charge_e": -1.13, "volume_Å³": 25.8, "moment_μB": 0.0, "cell's_moment_μB": 0.6}, "jump_Å": 2.93, "neighbours_left_behind": 6, "other_atoms_that_moved_over_1_Å": ["Zr 2.2", "Zr 1.6", "Zr 1.4", "Cu 1.4", "Cu 1.3"], "band": [[0.0, 0.0], [0.2, 0.12], [0.6, 0.36], [1.3], [1.8, 0.73], [2.2, 0.76], [2.7, 0.15], [2.9, 0.48], [3.0, 0.3], [3.0, -0.2], [2.9, -0.51]], "other_bands'_tops_eV": ["0.76", "0.98 (unfinished)", "1.04 (unfinished)", "1.19 (unfinished)", "1.61 (unfinished)"], "moved_with_spin": false, "rise_in_the_cell's_pressure_from_start_to_top_GPa": -0.13}}, {"cell": 1, "took_the_site_of_a_host_atom": "Zr", "solution_energy_eV": {"PBEsol": -0.79, "RPBE": -0.67}, "barrier_eV": {"r²SCAN": 1.78, "PBEsol": 1.81, "RPBE": 1.65}, "top_over_the_element_eV": {"r²SCAN": 1.1, "PBEsol": 1.02, "RPBE": 0.98}, "end_over_start_eV": {"r²SCAN": 0.27, "PBEsol": 0.37, "RPBE": 0.35}, "log10_of_the_hop's_rate_per_s": {"100 °C": {"r²SCAN": -11.2, "PBEsol": -11.5, "RPBE": -9.4, "spread": 2.1}, "400 °C": {"r²SCAN": -0.2, "PBEsol": -0.4, "RPBE": 0.8, "spread": 1.2}}, "in_r²SCAN": {"start's_distance_from_the_void_Å": 1.6, "at_the_start": {"neighbours": {"Cu": {"count": 4, "shortest_Å": 2.59, "mean_Å": 2.63}, "Zr": {"count": 9, "shortest_Å": 3.01, "mean_Å": 3.23}}, "charge_e": -0.77, "volume_Å³": 24.1, "moment_μB": 0.0, "cell's_moment_μB": 0.4, "atoms_near": "Cu -1.41 0.22 -2.16; Cu 1.22 -1.13 2.03; Cu -2.63 0.29 0.15; Cu 1.04 2.08 -1.27; Zr 1.47 -2.62 -0.22; Zr -1.54 -0.34 2.58; Zr 1.82 2.00 1.50; Zr 1.27 -0.21 -2.90; Zr 3.18 -0.02 -0.51; Zr -1.35 2.48 1.68; Zr -2.11 -2.22 -1.27; Zr -1.86 2.64 -1.25; Zr -1.34 -2.84 1.53"}, "host_atoms_displaced_over_1_Å_at_the_start": {"Cu": 5, "Zr": 6}, "rise_in_the_cell's_pressure_on_insertion_GPa": 1.35, "estimated_change_at_a_relaxed_volume_eV": {"solution_energy": -0.08, "barrier": -0.07}, "at_the_top": {"neighbours": {"Cu": {"count": 5, "shortest_Å": 2.49, "mean_Å": 2.7}, "Zr": {"count": 6, "shortest_Å": 2.83, "mean_Å": 3.04}}, "charge_e": -0.67, "volume_Å³": 22.8, "moment_μB": 0.0, "atoms_near": "Cu -1.20 -2.17 0.24; Cu -1.62 -0.42 -2.06; Cu -0.65 1.22 2.32; Cu 0.01 1.75 -2.14; Zr 1.11 2.50 0.73; Cu 2.68 0.21 1.08; Zr 2.43 0.18 -1.62; Zr 1.05 -2.49 -1.25; Zr -2.45 1.76 0.31; Zr 1.15 -1.18 2.73; Zr -2.58 -0.80 1.83"}, "moving_most_across_the_top": "Cu, 2.5 Å from the guest", "at_the_end": {"neighbours": {"Cu": {"count": 3, "shortest_Å": 2.58, "mean_Å": 2.7}, "Zr": {"count": 9, "shortest_Å": 2.87, "mean_Å": 3.11}}, "charge_e": -1.14, "volume_Å³": 25.4, "moment_μB": 0.0, "cell's_moment_μB": 1.1}, "jump_Å": 2.53, "neighbours_left_behind": 7, "other_atoms_that_moved_over_1_Å": ["Cu 2.8"], "band": [[0.0, 0.0], [0.1, 0.4], [0.2, 0.92], [0.8, 1.26], [1.4, 1.64], [1.7, 1.1], [2.2, 1.11], [2.5, 0.98], [2.5, 1.03], [2.6, 0.64], [2.5, 0.26]], "other_bands'_tops_eV": ["1.85", "1.91", "2.05", "2.43 (unfinished)", "2.45 (unfinished)"], "moved_with_spin": false, "rise_in_the_cell's_pressure_from_start_to_top_GPa": 0.48}}, {"cell": 2, "solution_energy_eV": {"r²SCAN": -0.3, "PBEsol": -0.2, "RPBE": -0.11}, "barrier_eV": {"r²SCAN": 0.57, "PBEsol": 0.63, "RPBE": 0.56}, "top_over_the_element_eV": {"r²SCAN": 0.26, "PBEsol": 0.43, "RPBE": 0.45}, "end_over_start_eV": {"r²SCAN": -0.05, "PBEsol": -0.14, "RPBE": -0.1}, "log10_of_the_hop's_rate_per_s": {"100 °C": {"r²SCAN": 5.3, "PBEsol": 4.4, "RPBE": 5.3, "spread": 0.9}, "400 °C": {"r²SCAN": 8.9, "PBEsol": 8.5, "RPBE": 8.9, "spread": 0.4}}, "in_r²SCAN": {"start's_distance_from_the_void_Å": 1.1, "at_the_start": {"neighbours": {"Cu": {"count": 3, "shortest_Å": 2.57, "mean_Å": 2.75}, "Zr": {"count": 8, "shortest_Å": 2.86, "mean_Å": 3.09}}, "charge_e": -1.04, "volume_Å³": 26.2, "moment_μB": 0.0, "cell's_moment_μB": 2.8, "atoms_near": "Cu -0.84 -1.14 2.15; Cu -1.11 -0.69 -2.38; Zr 1.95 -1.36 -1.58; Zr -1.38 1.39 2.14; Cu -0.62 -2.74 -0.89; Zr 0.30 1.70 -2.43; Zr 1.59 2.42 0.80; Zr -2.75 -1.32 -0.17; Zr 1.69 -0.28 2.79; Zr 0.92 -2.92 1.16; Zr -2.59 1.99 -0.99"}, "host_atoms_displaced_over_1_Å_at_the_start": {"Zr": 1}, "rise_in_the_cell's_pressure_on_insertion_GPa": 1.69, "estimated_change_at_a_relaxed_volume_eV": {"solution_energy": -0.13, "barrier": -0.02}, "at_the_top": {"neighbours": {"Cu": {"count": 3, "shortest_Å": 2.58, "mean_Å": 2.75}, "Zr": {"count": 7, "shortest_Å": 2.78, "mean_Å": 2.97}}, "charge_e": -1.13, "volume_Å³": 25.5, "moment_μB": 0.0, "cell's_moment_μB": 2.1, "atoms_near": "Cu -0.29 -1.78 -1.85; Cu -0.07 2.54 1.03; Zr -2.38 1.43 -0.11; Zr 2.14 -1.84 -0.05; Zr 1.89 1.70 -1.41; Cu -0.04 -1.99 2.15; Zr -0.63 0.47 2.87; Zr -2.33 -1.89 0.46; Zr 2.31 1.24 1.56; Zr -1.54 0.53 -2.80; Cu -0.24 -3.44 -0.06"}, "moving_most_across_the_top": "Zr, 2.9 Å from the guest", "at_the_end": {"neighbours": {"Cu": {"count": 2, "shortest_Å": 2.65, "mean_Å": 2.71}, "Zr": {"count": 9, "shortest_Å": 2.98, "mean_Å": 3.1}}, "charge_e": -1.19, "volume_Å³": 26.9, "moment_μB": 0.0, "cell's_moment_μB": 1.3}, "jump_Å": 2.99, "neighbours_left_behind": 6, "other_atoms_that_moved_over_1_Å": ["Zr 2.9", "Zr 1.8", "Zr 1.6", "Cu 1.5"], "band": [[0.0, 0.0], [0.5, 0.14], [0.9, 0.18], [0.9, 0.4], [1.0, 0.52], [1.2, 0.58], [1.4], [1.9, 0.61], [2.2, 0.56], [2.7, 0.12], [3.0, -0.1]], "other_bands'_tops_eV": ["0.68", "0.80", "1.59", "1.09 (unfinished)", "0.81 (unfinished)"], "moved_with_spin": false, "rise_in_the_cell's_pressure_from_start_to_top_GPa": 0.12}}, {"cell": 2, "took_the_site_of_a_host_atom": "Cu", "solution_energy_eV": {"r²SCAN": -0.3, "PBEsol": -0.27, "RPBE": -0.16}, "barrier_eV": {"r²SCAN": 0.77, "PBEsol": 0.78, "RPBE": 0.6}, "top_over_the_element_eV": {"r²SCAN": 0.47, "PBEsol": 0.51, "RPBE": 0.43}, "end_over_start_eV": {"r²SCAN": 0.49, "PBEsol": 0.53, "RPBE": 0.39}, "log10_of_the_hop's_rate_per_s": {"100 °C": {"r²SCAN": 2.5, "PBEsol": 2.4, "RPBE": 4.8, "spread": 2.4}, "400 °C": {"r²SCAN": 7.4, "PBEsol": 7.3, "RPBE": 8.7, "spread": 1.4}}, "host_settled_by_eV": {"r²SCAN": 0.06}, "in_r²SCAN": {"start's_distance_from_the_void_Å": 2.0, "at_the_start": {"neighbours": {"Cu": {"count": 4, "shortest_Å": 2.48, "mean_Å": 2.76}, "Zr": {"count": 8, "shortest_Å": 2.81, "mean_Å": 3.14}}, "charge_e": -0.79, "volume_Å³": 24.0, "moment_μB": 0.0, "cell's_moment_μB": 0.6, "atoms_near": "Cu 0.05 1.81 1.70; Cu -2.35 -1.40 0.33; Zr 0.64 -1.37 -2.37; Cu 2.20 0.95 -1.60; Cu 1.56 -0.52 2.40; Zr -0.24 -3.00 0.40; Zr -2.53 1.45 0.86; Zr 2.69 -1.43 0.05; Zr 0.39 2.88 -0.93; Zr -1.06 -0.80 2.86; Cu -0.45 1.30 -3.04; Zr -2.48 -0.62 -2.34; Zr 2.68 1.76 1.49"}, "host_atoms_displaced_over_1_Å_at_the_start": {"Cu": 2, "Zr": 2}, "rise_in_the_cell's_pressure_on_insertion_GPa": 1.58, "estimated_change_at_a_relaxed_volume_eV": {"solution_energy": -0.12, "barrier": -0.03}, "at_the_top": {"neighbours": {"Cu": {"count": 4, "shortest_Å": 2.49, "mean_Å": 2.58}, "Zr": {"count": 5, "shortest_Å": 2.92, "mean_Å": 2.97}}, "charge_e": null, "moment_μB": 0.0, "cell's_moment_μB": 1.4, "atoms_near": "Cu 1.46 -0.14 2.01; Cu -1.66 1.20 -1.48; Cu 0.66 0.52 -2.52; Cu -1.11 -2.34 0.60; Zr 1.67 -1.90 -1.46; Zr -1.64 -0.33 2.41; Zr 0.20 2.36 1.78; Zr -1.58 -1.55 -2.03; Zr 2.00 2.20 -0.60; Cu -3.21 -1.01 0.10; Cu -1.14 3.18 -0.26; Cu -3.07 1.64 0.51"}, "moving_most_across_the_top": "Cu, 2.5 Å from the guest", "at_the_end": {"neighbours": {"Cu": {"count": 7, "shortest_Å": 2.46, "mean_Å": 2.77}, "Zr": {"count": 5, "shortest_Å": 2.88, "mean_Å": 2.98}}, "charge_e": -0.56, "volume_Å³": 21.3, "moment_μB": 0.0, "cell's_moment_μB": 0.5}, "jump_Å": 2.12, "neighbours_left_behind": 6, "other_atoms_that_moved_over_1_Å": ["Cu 2.2", "Cu 1.7", "Zr 1.3", "Zr 1.3"], "band": [[0.0, 0.0], [0.2, 0.09], [0.4, 0.52], [0.5, 0.5], [0.6, 0.31], [0.7, 0.25], [0.7, 0.26], [1.2, 0.5], [1.6, 0.7], [1.9, 0.56], [2.1, 0.43]], "other_bands'_tops_eV": ["0.70", "1.33 (unfinished)", "1.33 (unfinished)", "1.77 (unfinished)"], "moved_with_spin": false, "rise_in_the_cell's_pressure_from_start_to_top_GPa": 0.18}}, {"cell": 3, "took_the_site_of_a_host_atom": "Zr", "solution_energy_eV": {"r²SCAN": -0.92, "PBEsol": -0.79, "RPBE": -0.69}, "barrier_eV": {"r²SCAN": 2.11, "PBEsol": 2.23, "RPBE": 2.04}, "top_over_the_element_eV": {"r²SCAN": 1.19, "PBEsol": 1.45, "RPBE": 1.35}, "end_over_start_eV": {"r²SCAN": 0.29, "PBEsol": 0.27, "RPBE": 0.28}, "log10_of_the_hop's_rate_per_s": {"100 °C": {"r²SCAN": -15.7, "PBEsol": -17.3, "RPBE": -14.7, "spread": 2.6}, "400 °C": {"r²SCAN": -2.7, "PBEsol": -3.6, "RPBE": -2.1, "spread": 1.5}}, "in_r²SCAN": {"start's_distance_from_the_void_Å": 2.6, "at_the_start": {"neighbours": {"Cu": {"count": 2, "shortest_Å": 2.66, "mean_Å": 2.67}, "Zr": {"count": 8, "shortest_Å": 2.86, "mean_Å": 3.04}}, "charge_e": null, "moment_μB": 0.0, "cell's_moment_μB": 1.9, "atoms_near": "Cu -2.10 -1.29 1.00; Cu -2.42 0.61 -1.01; Zr -0.69 0.97 2.60; Zr 0.64 1.26 -2.51; Zr 1.89 -1.47 -1.67; Zr 2.20 2.07 -0.38; Zr -1.26 -1.67 -2.21; Zr 0.20 -3.01 0.47; Zr 2.36 -0.86 1.76; Cu -2.47 2.11 1.05; Cu -0.28 -1.91 2.82; Cu 1.95 1.66 2.32; Zr -1.19 3.10 -1.00"}, "host_atoms_displaced_over_1_Å_at_the_start": {"Cu": 2, "Zr": 3}, "rise_in_the_cell's_pressure_on_insertion_GPa": 1.64, "estimated_change_at_a_relaxed_volume_eV": {"solution_energy": -0.12, "barrier": -0.13}, "at_the_top": {"neighbours": {"Cu": {"count": 3, "shortest_Å": 2.53, "mean_Å": 2.7}, "Zr": {"count": 8, "shortest_Å": 2.95, "mean_Å": 3.19}}, "charge_e": null, "moment_μB": 0.0, "cell's_moment_μB": 1.6, "atoms_near": "Cu 0.98 -0.99 2.10; Cu -1.93 0.90 -1.50; Zr -0.53 -1.65 -2.38; Cu -1.73 2.14 1.10; Zr 0.30 1.42 2.59; Zr 1.33 1.33 -2.38; Zr 2.48 -1.32 -1.36; Zr 1.03 -3.05 0.56; Zr 2.79 1.84 -0.21; Zr -0.53 3.24 -0.86; Zr -3.32 0.07 0.98"}, "moving_most_across_the_top": "Cu, 2.5 Å from the guest", "at_the_end": {"neighbours": {"Cu": {"count": 6, "shortest_Å": 2.62, "mean_Å": 2.76}, "Zr": {"count": 6, "shortest_Å": 2.88, "mean_Å": 3.02}}, "charge_e": -0.59, "volume_Å³": 21.9, "moment_μB": 0.0, "cell's_moment_μB": 2.6}, "jump_Å": 2.51, "neighbours_left_behind": 5, "other_atoms_that_moved_over_1_Å": ["Cu 2.8"], "band": [[0.0, 0.0], [0.3, 0.9], [0.5, 1.43], [0.8, 2.09], [0.9, 1.27], [0.8, 0.79], [0.8, 0.18], [0.9, 0.8], [1.2, 1.5], [1.7, 1.55], [2.5, 0.34]], "band's_warnings": ["neb_end_point"], "other_bands'_tops_eV": ["2.23", "2.26", "2.35", "2.56", "2.57 (unfinished)"], "moved_with_spin": false, "rise_in_the_cell's_pressure_from_start_to_top_GPa": 0.73}}, {"cell": 3, "doubts": ["Some of these results are doubtful; see the notes after them."], "solution_energy_eV": {"r²SCAN": -0.77, "PBEsol": -0.55, "RPBE": -0.5}, "barrier_eV": {"r²SCAN": 0.78, "PBEsol": 0.64, "RPBE": 0.71}, "top_over_the_element_eV": {"r²SCAN": 0.01, "PBEsol": 0.09, "RPBE": 0.21}, "end_over_start_eV": {"r²SCAN": 0.06, "PBEsol": -0.23, "RPBE": -0.14}, "log10_of_the_hop's_rate_per_s": {"100 °C": {"r²SCAN": 2.3, "PBEsol": 4.3, "RPBE": 3.3, "spread": 2.0}, "400 °C": {"r²SCAN": 7.3, "PBEsol": 8.4, "RPBE": 7.8, "spread": 1.1}}, "in_r²SCAN": {"start's_distance_from_the_void_Å": 1.2, "at_the_start": {"neighbours": {"Cu": {"count": 3, "shortest_Å": 2.71, "mean_Å": 2.85}, "Zr": {"count": 8, "shortest_Å": 2.87, "mean_Å": 3.07}}, "charge_e": null, "moment_μB": 0.0, "cell's_moment_μB": 0.9, "atoms_near": "Cu -0.88 2.06 -1.51; Cu -0.92 1.11 2.34; Zr 0.34 0.05 -2.85; Zr 2.00 0.39 2.04; Zr -2.90 0.68 -0.07; Zr 1.21 -2.73 0.14; Zr -1.42 -1.67 2.06; Zr 1.71 2.48 -0.70; Cu -0.82 2.89 0.76; Zr -1.95 -2.37 -1.03; Zr 3.36 -0.27 -0.86; Cu 0.39 -2.53 -2.44"}, "host_atoms_displaced_over_1_Å_at_the_start": {"Cu": 2, "Zr": 3}, "rise_in_the_cell's_pressure_on_insertion_GPa": 1.82, "estimated_change_at_a_relaxed_volume_eV": {"solution_energy": -0.15, "barrier": 0.04}, "at_the_top": {"neighbours": {"Cu": {"count": 3, "shortest_Å": 2.63, "mean_Å": 2.81}, "Zr": {"count": 8, "shortest_Å": 2.81, "mean_Å": 3.06}}, "charge_e": -1.17, "volume_Å³": 26.2, "moment_μB": 0.0, "cell's_moment_μB": 1.5, "atoms_near": "Cu -1.01 1.68 -1.75; Zr -1.53 1.95 1.32; Zr -0.57 -2.57 -1.02; Cu 1.88 -1.38 -1.65; Cu 0.54 2.85 -0.39; Zr 2.28 -1.61 0.96; Zr 2.09 1.21 -1.76; Zr -0.13 -0.72 2.95; Zr 2.03 1.46 1.86; Zr -2.93 -0.19 -1.29; Zr -2.89 -0.74 1.92"}, "moving_most_across_the_top": "Cu, 5.3 Å from the guest", "at_the_end": {"neighbours": {"Cu": {"count": 3, "shortest_Å": 2.77, "mean_Å": 2.93}, "Zr": {"count": 8, "shortest_Å": 2.96, "mean_Å": 3.16}}, "charge_e": -0.95, "volume_Å³": 26.9, "moment_μB": 0.0, "cell's_moment_μB": 0.3}, "jump_Å": 3.24, "neighbours_left_behind": 6, "other_atoms_that_moved_over_1_Å": ["Zr 2.9", "Cu 2.6", "Cu 2.4", "Cu 1.5", "Zr 1.3", "Cu 1.2", "Cu 1.1", "Zr 1.0", "Zr 1.0"], "band": [[0.0, 0.0], [0.1, 0.17], [0.2, 0.35], [0.5, 0.58], [0.9, 0.63], [1.8, 0.74], [2.0, 0.72], [1.9, 0.76], [2.1, 0.52], [2.5, 0.02], [3.2, -0.11]], "other_bands'_tops_eV": ["1.38 (unfinished)", "1.80 (unfinished)", "2.31 (unfinished)"], "moved_with_spin": false, "rise_in_the_cell's_pressure_from_start_to_top_GPa": -0.28}, "notes_on_the_results": {"doubts": ["The motion across the top is chiefly that of other atoms, so the barrier of the hopping atom's own step may differ."]}}], "run_times": ["a search for paths on the learned potential PET-MAD-S 1.6 (101 atoms): 2,754 s on 16 vCPUs (AMD EPYC).", "r²SCAN relaxations and elastic bands in our DFT code, for a guest in a void, 12 runs (101 atoms): 43 to 121 s each on one H100.", "searches for saddles and their ends with a learned potential, and not DFT, 6 runs (101 atoms): 54 to 90 s each on one shared H100.", "searches for lower electronic states, and single points in r²SCAN, PBEsol and RPBE, in our DFT code, 8 runs (100 to 101 atoms): 48 to 297 s each on one H100.", "r²SCAN relaxation of an element's crystal in our DFT code (2 atoms): 33 s on 8 vCPUs (AMD EPYC).", "PBEsol relaxation of an element's crystal in our DFT code (2 atoms): 26 s on 8 vCPUs (AMD EPYC).", "RPBE relaxation of an element's crystal in our DFT code (2 atoms): 28 s on 8 vCPUs (AMD EPYC).", "searches for lower electronic states, and single points in r²SCAN, PBEsol and RPBE, in our DFT code, 2 runs (100 atoms): 63 to 140 s each on one H200."]}